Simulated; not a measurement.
{"formula": "CdPtF6", "space_group": "R-3", "property": "effective masses", "method": {"name": "r²SCAN without spin–orbit coupling or phonons, as the bare bands' conductivity masses, averaged over each edge's carriers at 300 K", "program": "The DFT code and BoltzTraP2 26.3.1"}, "notes": ["A carrier's mass is the harmonic mean over directions.", "The distance to the next band is the least at one k-point, among the states within 0.1 eV of the edge.", "Spin–orbit coupling on its heavy atoms can change the masses markedly.", "Coordinates of k are in the reciprocal axes of the conventional cell.", "The remaining notes are on the crystal's structure and ground state.", "In our tests on compounds of Rh, Ir, Pd, Pt or Au with oxygen or a halogen, the gap in r²SCAN was typically 30 to 50% narrower than HSE06's, which may itself be too wide.", "With spin–orbit coupling a gap in r²SCAN is usually too narrow, so it needn't be nearer the real one than the gap without."], "caution": "Some of these results are doubtful; see the notes after them.", "values": {"electron_mass_mₑ": 2.5, "electron_masses_by_direction_mₑ": {"in the ab plane": 3.3, "along c": 1.7}, "electron_density_of_states_mass_mₑ": 6.0, "effective_density_of_conduction_states_at_300_K_per_cm3": 3.6e+20, "conduction_bottom_at": "zone-boundary point k = (0, 0.5, 1)", "distance_to_the_next_conduction_band_eV": 0.42, "hole_mass_mₑ": 5.0, "hole_masses_by_direction_mₑ": {"in the ab plane": 6.1, "along c": 3.7}, "hole_density_of_states_mass_mₑ": 10, "effective_density_of_valence_states_at_300_K_per_cm3": 8.5e+20, "valence_top_at": "zone-boundary point k = (0, 0.5, 1)", "distance_to_the_next_valence_band_eV": 0.0}, "structure": {"cell": {"a": 5.105, "c": 14.668}, "sites": [["Cd", "3a", 0, 0, 0], ["Pt", "3b", 0, 0, 0.5], ["F", "18f", -0.0114, 0.3019, 0.578]], "relaxed_in": "r²SCAN", "starting_structure": "a measured one from the Crystallography Open Database"}, "ground_state": {"method": "r²SCAN", "program": "dft", "energy_above_hull_meV_per_atom": 0, "magnetic_order": "none"}, "notes_on_the_results": {"notes": ["With spin–orbit coupling the valence top is at Γ, so the holes' masses may differ from these."], "on_the_method": {"known_error": "We have no test on bands as narrow as its holes', whose masses depend strongly on the functional, and whose real carriers often hop as small polarons."}}, "run_times": {"this_property": ["r²SCAN single point with band energies, 2 runs (8 atoms, 98 k-points): 9 s (bands at 78 k-points) and 12 s (bands at 188 k-points) on 4 vCPUs (AMD EPYC).", "r²SCAN single point with band energies, 3 runs (8 atoms, 98 k-points): from 7 s (bands at 320 k-points) to 8 s (bands at 286 k-points) on 16 vCPUs (AMD EPYC), summing to 22 s.", "BoltzTraP2, band interpolation and Boltzmann transport (8 atoms, 5 bands, 528 irreducible k-points): 10 s on 4 vCPUs (AMD EPYC).", "Together these used 7.9 vCPU-minutes."]}}